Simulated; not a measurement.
{"formula": "Co2AsTe2", "space_group": "P6_3/mmc", "property": "optical response and colour of a metal", "method": {"name": "r²SCAN+rVV10", "program": "dft", "known_error": "In our tests on 21 metals, its reflectance near 633 nm missed the measured one by 4 percentage points in the median, but by 19 to 28 in copper, TiN and AuAl₂, and in an earlier test by 38 in VN."}, "notes": ["The spectrum is that of independent particles, without local fields or spin–orbit coupling. The free electrons' damping isn't calculated, but taken as 0.1 eV. The transitions between bands are smeared by 0.1 eV, and their lifetimes, which would smooth peaks and dips, are left out.", "A reflectance is a flat surface's at normal incidence, and the colour is that of its mirror reflection in daylight. They and ε are means over polarisations. The film is free-standing and has that mean ε, and the sunlight is AM1.5G. The sphere is far smaller than the wavelength, and a value for a range is a mean over photon energy. The dip is the lowest clear local minimum from 390 to 750 nm, and its place is only rough.", "Local fields would change ε most for light polarised perpendicular to its layers.", "The lowest plasmon is taken as the first energy at which ε₁ rises through zero with an ε₂ under 2, or under 5 if that zero is sharp. The strongest peak of energy loss can lie far higher.", "The remaining notes are on the crystal's structure and ground state.", "r²SCAN puts the magnetic metals Cr, Fe and Co too low in energy beside many of their compounds, so this crystal's energy above the hull may be too high."], "structure": {"cell": {"a": 3.662, "c": 16.312}, "sites": [["Co", "4e", 0, 0, 0.1755], ["As", "2c", "1/3", "2/3", 0.25], ["Te", "4f", "1/3", "2/3", 0.593]], "relaxed_in": "r²SCAN+rVV10", "starting_structure": "a calculated one, made by putting other elements into a structure from the Materials Project or the Crystallography Open Database and relaxing it with the learned potential PET-OMat"}, "values": {"unscreened_plasma_energy_of_free_electrons_eV": 3.65, "least_unscreened_plasma_energy_over_polarisations_eV": 2.3, "polarisation_of_plasmon_and_onset": "across c", "lowest_plasmon_eV": 6.88, "interband_onset_eV": null, "reflectance_percent": {"450 nm": 48, "550 nm": 44, "633 nm": 52, "650 nm": 53}, "permittivity_at_633_nm": {"ε1": -1.5, "ε2": 16}, "dip_in_reflectance": {"wavelength_nm": 520, "reflectance_percent": 43}, "interband_ε2": {"0.5 eV": 22, "0.75 eV": 38, "1 eV": 31, "1.25 eV": 26, "1.5 eV": 33, "2 eV": 16, "3 eV": 14, "5 eV": 8.9}, "plasmonic_quality_−ε1/ε2_at_633_nm": 0.09, "colour_CIELAB": {"L*": 73, "a*": 7, "b*": -1, "C*": 7}, "sunlight_absorbed_by_an_opaque_piece_percent": 46, "daylight_through_a_10_nm_film_percent": 31, "width_of_hyperbolic_range_eV": 0.0, "absorption_of_a_small_sphere_in_water_um2_per_um3": {"400 to 700 nm": 15, "700 to 1350 nm": 4.7}, "mean_interband_ε2_from_800_to_2500_nm": 31}, "ground_state": {"method": "r²SCAN+rVV10", "program": "dft", "energy_above_hull_meV_per_atom": 43, "magnetic_order": "none"}, "notes_on_the_results": {"notes": ["The free electrons' plasma energy is 3.65 eV (4.2 across c and 2.3 along c). The plasmon is given for light polarised across c, where the crystal conducts best. That polarisation's ε₁ first rises through zero at 0.58 eV, but with an ε₂ of 44 that is too damped to count as a plasmon. The lowest zero that is sharp, or has little loss, is the plasmon at 6.88 eV. By axis, the lowest plasmons are: 6.88 eV (a zero at 0.58 eV is too damped) across c and none under 8 eV (a zero at 0.43 eV is too damped) along c.", "Up to 8 eV, the mean ε₂ of the transitions between bands has local peaks of 38 at 0.8 eV and 33 at 1.5 eV. For light polarised across c, the ε₂ of the transitions between bands is already over 1 at 0.3 eV, the lowest energy that is looked at, so no onset is given. A clear window, in which it stays under 1 just above the plasmon, is looked for only where the plasmon lies under 5 eV.", "At 633 nm, depending on the polarisation, it reflects 54% across c and 47% along c, a contrast of 7 points.", "Between 0.5 and 5 eV, a small sphere of it in water absorbs with its most prominent peak at 4.69 eV, where its cross-section for each volume is 68 μm² per μm³ and ε is −2.2 + 5.9i for the polarisation that absorbs most. The sphere's plasmon needs ε₁ near −3.5 and a small ε₂.", "From 3.44 eV to 4.48 eV, ε₁ is negative for one polarisation and positive for another, and that is the widest of several such stretches. But to count as hyperbolic it has to be larger in size than ε₂ in both, and no such range is 0.05 eV wide. Within that stretch it comes nearest at 4.04 eV, where ε is −4.4 + 10i across c and 4.4 + 11i along c."]}, "run_times": {"this_property": ["r²SCAN+rVV10 single point with independent-particle optics (10 atoms, 432 k-points, 160 bands, k·p interpolation between the k-points): 2.0 min on 4 vCPUs (AMD EPYC)."]}}